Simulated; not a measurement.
{"formula": "YCuTe2", "space_group": "P3m1", "property": "point defect", "of": {"defect": "interstitial Y"}, "method": {"name": "r²SCAN+rVV10 supercell at one k-point, searched from several starting structures in PBEsol, corrected for its size, and set against HSE06's band edges", "program": "VASP 6.6.1, with our DFT code for the band edges and the permittivity, and pydefect 0.10.1 for the correction"}, "notes": ["Charges from +3 to −1 were calculated, in a supercell of 48 atoms whose images lie 11.0 Å apart. There, at one mean-value k-point, away from Γ, VASP relaxed 15 defect structures with PBEsol, and then, with r²SCAN+rVV10, the best at each charge that the defect held. A relaxation stops, often at its first step in the second functional, once it is predicted to gain under 4 meV more in the first or 8 meV in the second, and that gain is counted. One that runs out of steps may have up to 50 meV left. The size correction (after Kumagai and Oba) uses a static permittivity of 13.5 to 18.2 by axis.", "The remaining notes are on the crystal's structure and ground state.", "r²SCAN+rVV10 puts Cu's and Ag's filled d levels too high, so such a compound's gap is typically 0.6 to 1.1 eV too narrow, and can close.", "With spin–orbit coupling a gap in r²SCAN+rVV10 is usually too narrow, so it needn't be nearer the real one than the gap without."], "caution": "Some of these results are doubtful; see the notes after them.", "values": {"host_band_gap_eV": 1.13, "stable_charges": [3, 2, 1, 0], "further_charges_may_be_stable": true, "transition_levels": [{"charges": "+3/+2", "above_valence_band_eV": 0.32, "below_conduction_band_eV": 0.81}, {"charges": "+2/+1", "above_valence_band_eV": 0.78, "below_conduction_band_eV": 0.34}, {"charges": "+1/0", "above_valence_band_eV": null, "below_conduction_band_eV": null}], "formation_energy_with_fermi_level_at_valence_band_top_eV": {"+3": 1.81, "+2": 2.13, "+1": 2.91, "0": null}, "formation_energy_with_fermi_level_in_mid_gap_eV": 3.25, "growth_for_these_energies": {"favours_the_defect": "most", "chemical_potentials_from_elements_at_0_K_eV": {"Y": -3.92}, "in_equilibrium_with": ["the phases into which the crystal would decompose, in its place", "elemental Cu", "solid Cu₇Te₄ from OQMD", "solid Y₂Te₃ from the Materials Project"]}, "unpaired_electrons": {"+3": 0, "+2": 1, "+1": 0}, "capture_of_a_carrier": {"charge_before": 1, "captures": "hole", "zero_phonon_line_eV": 0.78, "relaxation_energy_eV": 0.1, "mean_phonon_energy_meV": null, "huang_rhys_factor": null, "classical_barrier_to_nonradiative_capture_eV": null, "emission_peak_if_radiative_eV": 0.68, "emission_width_at_300_K_eV": 0.17}}, "structure": {"cell": {"a": 4.323, "c": 6.856}, "sites": [["Y", "1a", 0, 0, 0], ["Cu", "1b", "1/3", "2/3", 0.3732], ["Te", "1b", "1/3", "2/3", 0.7523], ["Te", "1c", "2/3", "1/3", 0.2771]], "relaxed_in": "r²SCAN+rVV10", "starting_structure": "a calculated one from the Open Quantum Materials Database"}, "ground_state": {"method": "r²SCAN+rVV10", "program": "our DFT code", "energy_above_hull_meV_per_atom": 29, "magnetic_order": "none"}, "notes_on_the_results": {"notes": ["Aligned by the mean electrostatic potential, HSE06's valence-band top lies 0.28 eV below r²SCAN+rVV10's, and its conduction-band bottom 0.09 eV above r²SCAN+rVV10's, whose gap is 0.76 eV with the supercell's settings. These values leave out spin–orbit coupling, which narrows the ground state's gap by 0.23 eV. Unless it is said below, a deep level stays put while those edges move, so its depth changes by that edge's shift.", "The level (+1/0) isn't settled: at a charge of 0, its electron might trap itself in so polar a crystal, and no distortion that would trap it was calculated. It isn't known whether the defect can turn negative.", "At a charge of +3, it has 6 Te at 2.88 to 3.18 Å and 3 Cu at 2.92 to 3.25 Å, and one Cu atom has moved 1.4 Å off its site. At a charge of +2, with one unpaired electron and 64% of the atoms' spin on two Y, it has 3 Cu at 2.89 Å, 6 Te at 3.01 to 3.08 Å and 2 Y at 3.35 to 3.81 Å. At a charge of +1, it has 3 Cu at 2.88 Å, 6 Te at 3.02 to 3.06 Å and 2 Y at 3.33 to 3.71 Å.", "These energies put the crystal 29 meV per atom above its competing phases of other formulas, which is within the functional's error, so it is taken as level with them, which narrows the chemical potentials' range or fixes them. From its element at 0 K, whatever else that would form, it costs 3.92 eV less.", "At a charge of +1 the defect can capture a hole from the valence-band top, which frees 0.78 eV. The atoms then move, by 1.5 amu^½ Å in mass-weighted distance, and give 0.10 eV to phonons, so the emission peaks at 0.68 eV. Of that relaxation, 0.06 eV is the correction for the cell's size, mostly for the ions' polarisation beyond it. The motion and its forces are only those within the cell. They relax too little within the cell for the phonons' energy to be told from noise, but by a classical estimate the band is 0.17 eV wide at half its height at 300 K. As it came, that energy is 18 meV, for a Huang–Rhys factor of 5.5, which is only for information. The two states' parabolas cross 1.2 eV up, which is the classical barrier to capture without light. Any error in HSE06's gap passes into these energies. With so little relaxation the barrier can't be told from noise either. In our tests in GaN, this method's emission peaks were 0.15 to 0.9 eV too low.", "These further numbers aren't settled. By r²SCAN+rVV10's own states, at +3, +2, +1, 0 and −1, (+1/0) lies 0.08 eV inside the conduction band. A carrier in a wide orbital is counted from its band edge there, and moves with it from r²SCAN to HSE06. The energy of so spread an electron depends on the cell. At its one k-point, the perfect crystal's lowest empty level lies 0.32 eV above the conduction-band bottom.", "These numbers aren't settled, and are only for information. With the Fermi level at the valence-band top, the formation energy came out at 4.01 eV or less at a charge of 0. A bound isn't a run's energy, but that of the next charge with a weakly bound carrier added.", "With the Fermi level at the valence-band top, the formation energy is 5.51 eV at a charge of −1. By these runs that charge is never stable, and in a larger cell the defect may not keep it.", "Each charge's spin was chosen at a k-point that splits degenerate levels, and in PBEsol unless another came close there, so a higher one may be the true one. Only its likeliest places were calculated, so a lower one may have been missed. Only the nearest neighbours are listed, so longer bonds may be left out. Where Y has a partly filled d shell, its levels are less sure, since r²SCAN misplaces such a shell.", "The remaining notes are on the crystal's structure and ground state.", "Another structure of this formula, one from the Materials Project in space group P2/m, lies 7 meV per atom below the crystal."], "on_the_method": {"known_error": "This sort of defect wasn't checked systematically, but donors' levels deeper than 0.1 eV were 0.4 eV from measured ones on average, and anion vacancies' 0.6 eV; formation energies were 0.5 eV off for Schottky and Frenkel pairs, nearly all in halides, and a like calculation of neutral oxygen vacancies was 0.8 eV off."}}, "run_times": {"this_property": ["Our DFT code, r²SCAN single point, 2 runs (4 atoms): 6 s (108 k-points) and 9 s (450 k-points) on 4 vCPUs (AMD EPYC).", "Our DFT code, r²SCAN single point with band energies, 3 runs (4 atoms, 243 k-points): from 10 s (bands at 12 k-points) to 15 s (bands at 142 k-points) on 4 vCPUs (AMD EPYC), summing to 36 s.", "Our DFT code, HSE06 single point with band energies (4 atoms, 196 k-points, bands at 3 k-points): 43 s on 16 vCPUs (AMD EPYC).", "Our DFT code, HSE06 single point (4 atoms, 196 k-points): 27 s on 16 vCPUs (AMD EPYC).", "Our DFT code, r²SCAN single point with band energies (4 atoms, 240 k-points, bands at 4 k-points): 5 s on 4 vCPUs (AMD EPYC).", "Our DFT code, r²SCAN DFPT Γ-point phonons, permittivity and Born charges with their ground state (4 atoms, 196 k-points, 700-point k-mesh for the density and further k-points of its own for the field's response): 81 s on 4 vCPUs (AMD EPYC).", "pydefect, finite-size charge corrections, 21 runs: 2 to 3 s each on 4 vCPUs, summing to 47 s.", "Its runs, timed or not, include those on the perfect crystal, and any on an element, but not those behind its hull of competing phases."]}}